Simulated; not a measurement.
{"material": "amorphous Si₅₂Ge₄₈ oxide", "family": "silicate glasses and oxynitrides", "design": {"base": "Si", "second": "Ge", "second_percent": 48, "third": null, "third_percent": 0, "fourth": null, "fourth_percent": 0, "nitrogen": 0}, "nominal_atomic_percent": {"Ge": 16.0, "O": 66.67, "Si": 17.33}, "method": "One cell of this glass, which learned potentials quenched from the melt and DFT then relaxed. One cell's values scatter about the glass's. Springs kept the hot anions from pairing. So fast a quench leaves more disorder than a real glass has, and the composition may really crystallise or unmix. VASP then calculated the cells in r²SCAN+rVV10 at one k-point, without spin. A cell counts as relaxed if no force is over 0.15 eV/Å. A learned potential proposes how the ions follow a strain or a field, and directions in which it slides are pinned. That can leave one cell's modulus a fifth too high. The moduli are Voigt's averages, an upper bound. Neighbours are counted within 1.32 times the cation's usual distance to its three nearest anions, and their means are over the cations. The mean bond length averages each kind of bond's median. The formation energy is from the elements' crystals and molecules, whose runs had their own cutoff and k-meshes, with no correction. The electrons' responses are plain r²SCAN's. The spectrum is of independent electrons on a finer mesh, with the empty bands raised by HSE06's shift. Tauc's line is fitted where α is 30,000 to 200,000 per cm, and no gap is given where it ends well below the cells' lowest transitions. The index is at 633 nm, from ε∞ in a finite field, with that spectrum's dispersion.", "check_against_measurements": {"summary": "Against measurements on dense films and bulk glasses of oxides and oxynitrides, this method's mean error, and its root-mean-square error in a change, were: density 1% low and 5% (45 cases); Young's modulus 18% low and 21% (29 cases); index 1% high and 3% (34 cases); dielectric constant κ 3% low and 37% (76 cases); Tauc gap 13% low and 23% (31 cases, and 1 with no value). Over amorphous materials of all sorts, they were 1% high and 2% for 50 bond lengths, and 1% high and 13% for 53 coordination numbers. No formation energy or thermal conductivity was compared.", "properties": {"density": {"bar": "met", "least_change_taken_as_resolved": "12%"}, "Young's modulus": {"bar": "missed, with an error in a change of 21% (23% among films), against a bar of 11% and 64% for predicting no change", "least_change_taken_as_resolved": "26%"}, "refractive index": {"bar": "missed, with an error in a change of 4.1% among films, against a bar of 3.5% and 19% for predicting no change", "least_change_taken_as_resolved": "7%"}, "dielectric constant κ": {"bar": "missed, with an error in a change of 37% (45% among films), against a bar of 15% and 90% for predicting no change", "least_change_taken_as_resolved": "45%"}, "Tauc gap": {"bar": "missed, with an error in a change of 23%, against a bar of 9% and 39% for predicting no change", "least_change_taken_as_resolved": "26%"}, "mean bond length": {"bar": "missed, with an error in a change of 2.7% among films, against a bar of 2% and 22% for predicting no change", "least_change_taken_as_resolved": "4%"}, "mean coordination number": {"bar": "missed, with an error in a change of 13% (15% among films), against a bar of 10% and 69% for predicting no change", "least_change_taken_as_resolved": "17%"}}}, "atoms_in_the_cell": {"Ge": 16, "O": 66, "Si": 17}, "density_g_per_cm3": 3.027, "youngs_modulus_gpa": 67.555, "mean_coordination": 4.03, "mean_bond_length_angstrom": 1.687, "formation_energy_ev_per_atom": -2.344, "static_dielectric_constant": 4.845, "refractive_index": 1.56, "tauc_gap_ev": 5.318, "bulk_modulus_gpa": 38.249, "shear_modulus_gpa": 28.016, "electronic_dielectric_constant": 2.396, "hse06_gap_between_levels_at_gamma_ev": 5.399, "failures": [], "structure_from_the_learned_potential": {"cubic_cell_side_angstrom": 11.48, "positions_angstrom": {"Ge": [[10.967, 8.266, 7.188], [4.034, 1.203, 2.07], [10.017, 5.562, 5.923], [2.794, 7.134, 2.768], [6.927, 5.709, 7.661], [9.049, 2.467, 6.292], [5.373, 7.654, 1.275], [7.946, 8.246, 6.073], [1.547, 5.332, 5.254], [0.012, 0.442, 11.087], [4.005, 11.243, 8.256], [5.31, 3.551, 0.408], [7.589, 4.101, 9.579], [9.954, 3.806, 1.451], [1.215, 3.038, 0.557], [7.291, 5.33, 1.524]], "O": [[8.061, 6.523, 6.535], [3.739, 8.315, 6.277], [1.834, 3.688, 2.053], [7.366, 10.823, 3.692], [4.235, 10.425, 9.775], [2.202, 3.275, 10.663], [9.198, 3.445, 9.572], [6.115, 4.072, 1.875], [11.421, 4.659, 5.34], [5.384, 6.3, 7.082], [7.759, 8.38, 4.36], [10.301, 4.751, 2.873], [6.403, 8.706, 6.809], [8.893, 4.216, 6.093], [9.442, 9.009, 6.618], [3.276, 1.987, 3.427], [10.325, 7.124, 1.886], [7.487, 5.892, 9.368], [0.063, 8.157, 11.218], [3.36, 8.767, 2.761], [10.635, 6.545, 7.253], [10.253, 2.123, 7.493], [5.516, 0.044, 7.378], [4.314, 3.694, 9.163], [6.02, 1.217, 4.982], [2.735, 10.432, 7.359], [5.703, 0.874, 2.421], [3.363, 1.304, 8.66], [0.128, 4.07, 8.598], [4.501, 8.393, 11.444], [11.198, 3.883, 0.244], [10.207, 11.173, 0.54], [2.366, 10.109, 4.743], [6.589, 3.227, 10.718], [2.329, 8.536, 9.895], [2.337, 5.418, 9.342], [4.214, 4.863, 11.397], [9.919, 6.72, 4.57], [8.042, 6.096, 2.886], [2.404, 3.975, 4.615], [11.104, 1.66, 9.895], [4.669, 8.102, 8.767], [0.971, 8.663, 6.333], [6.346, 8.833, 2.157], [4.914, 2.526, 6.879], [6.932, 3.974, 7.907], [9.857, 2.218, 2.148], [3.123, 11.184, 2.177], [2.096, 6.701, 4.306], [10.554, 11.467, 3.196], [1.023, 1.311, 0.761], [0.561, 2.119, 3.773], [1.761, 5.786, 6.925], [4.227, 2.176, 0.632], [4.799, 10.549, 4.131], [7.605, 1.673, 6.901], [1.49, 7.064, 1.619], [9.554, 1.804, 4.773], [2.388, 3.391, 7.501], [8.955, 9.532, 2.203], [4.345, 6.521, 2.205], [6.553, 6.567, 0.559], [11.304, 8.835, 8.78], [8.582, 4.526, 0.63], [0.093, 9.391, 2.024], [0.895, 10.62, 10.369]], "Si": [[1.955, 2.91, 3.493], [3.768, 2.716, 7.991], [9.662, 6.231, 3.052], [0.789, 9.027, 10.056], [3.263, 4.395, 10.182], [5.983, 0.127, 3.828], [7.596, 9.346, 3.069], [0.143, 7.921, 1.329], [1.561, 4.67, 8.097], [10.303, 10.421, 1.995], [10.558, 2.841, 8.917], [3.923, 8.839, 10.004], [2.443, 9.348, 6.185], [5.016, 7.894, 7.202], [6.037, 1.384, 6.576], [10.525, 1.574, 3.508], [3.363, 10.198, 3.468]]}}, "structure_relaxed_by_dft": {"cubic_cell_side_angstrom": 11.392, "positions_angstrom": {"Ge": [[10.839, 8.241, 7.14], [3.977, 1.174, 2.022], [9.896, 5.536, 5.937], [2.775, 7.03, 2.731], [6.844, 5.633, 7.579], [8.987, 2.427, 6.26], [5.328, 7.58, 1.265], [7.854, 8.19, 5.998], [1.51, 5.307, 5.242], [0.088, 0.453, 11.034], [3.94, 11.167, 8.19], [5.259, 3.522, 0.434], [7.528, 4.063, 9.525], [9.892, 3.766, 1.455], [1.252, 3.066, 0.568], [7.231, 5.265, 1.57]], "O": [[7.993, 6.459, 6.457], [3.664, 8.239, 6.189], [1.867, 3.725, 2.064], [7.337, 10.753, 3.643], [4.194, 10.326, 9.694], [2.197, 3.294, 10.555], [9.124, 3.383, 9.534], [6.053, 4.004, 1.924], [11.312, 4.605, 5.396], [5.309, 6.212, 6.956], [7.667, 8.288, 4.285], [10.252, 4.673, 2.905], [6.313, 8.636, 6.722], [8.788, 4.169, 6.06], [9.325, 8.984, 6.552], [3.26, 1.95, 3.409], [10.253, 7.016, 1.86], [7.41, 5.853, 9.284], [0.04, 8.089, 11.105], [3.361, 8.662, 2.714], [10.514, 6.522, 7.276], [10.214, 2.111, 7.448], [5.443, 0.03, 7.294], [4.302, 3.724, 9.075], [5.99, 1.24, 4.911], [2.669, 10.364, 7.289], [5.661, 0.867, 2.343], [3.317, 1.325, 8.61], [0.108, 4.107, 8.574], [4.43, 8.275, 11.344], [11.136, 3.895, 0.252], [10.193, 11.074, 0.548], [2.316, 10.037, 4.664], [6.53, 3.179, 10.661], [2.292, 8.427, 9.761], [2.329, 5.463, 9.293], [4.204, 4.872, 11.334], [9.895, 6.693, 4.566], [7.99, 6.004, 2.941], [2.414, 3.966, 4.623], [11.083, 1.667, 9.845], [4.628, 7.996, 8.675], [0.908, 8.603, 6.243], [6.294, 8.804, 2.087], [4.853, 2.511, 6.799], [6.867, 3.899, 7.852], [9.796, 2.16, 2.114], [3.071, 11.068, 2.105], [1.999, 6.668, 4.247], [10.531, 11.345, 3.2], [1.085, 1.335, 0.801], [0.569, 2.13, 3.755], [1.741, 5.829, 6.891], [4.142, 2.167, 0.597], [4.76, 10.482, 4.066], [7.553, 1.613, 6.868], [1.509, 6.943, 1.535], [9.476, 1.763, 4.737], [2.347, 3.425, 7.454], [8.922, 9.43, 2.169], [4.35, 6.422, 2.228], [6.536, 6.503, 0.57], [11.182, 8.89, 8.701], [8.511, 4.477, 0.642], [0.147, 9.262, 2.03], [0.988, 10.55, 10.329]], "Si": [[1.967, 2.911, 3.49], [3.726, 2.732, 7.925], [9.615, 6.16, 3.067], [0.782, 8.976, 9.966], [3.261, 4.427, 10.106], [5.952, 0.146, 3.761], [7.549, 9.276, 3.01], [0.157, 7.809, 1.293], [1.531, 4.711, 8.061], [10.28, 10.307, 1.994], [10.502, 2.836, 8.874], [3.878, 8.739, 9.903], [2.379, 9.282, 6.109], [4.939, 7.804, 7.103], [5.983, 1.372, 6.511], [10.465, 1.543, 3.487], [3.329, 10.101, 3.405]]}}, "run_times": ["melt and quench on the learned potential PET-MAD-S 1.6 (with VASP's single points, to correct its pressure), 6 runs (99 to 102 atoms): 4,072 to 9,634 s each on 4 vCPUs (AMD EPYC, Intel Xeon).", "r²SCAN+rVV10 relaxation in VASP, 6 runs (99 to 102 atoms): 577 to 1,751 s each on 16 vCPUs (AMD EPYC, Intel Xeon).", "r²SCAN response to a field in VASP, 4 runs (99 to 102 atoms): 1,279 to 3,239 s each on 16 vCPUs (AMD EPYC, Intel Xeon).", "r²SCAN response to a field in VASP (again, by damped steps, as the Born charges had missed their sum rule), 3 runs (99 atoms): 2,596 to 4,060 s each on 16 vCPUs (AMD EPYC).", "r²SCAN+rVV10 force constants in VASP, 4 runs (99 to 102 atoms): 1,189 to 2,217 s each on 16 vCPUs (AMD EPYC, Intel Xeon).", "r²SCAN+rVV10 elastic constants in VASP, 6 runs (99 to 102 atoms): 1,390 to 2,364 s each on 16 vCPUs (AMD EPYC, Intel Xeon).", "HSE06 levels in VASP, 4 runs (99 to 102 atoms): 240 to 327 s each on 16 vCPUs (AMD EPYC, Intel Xeon).", "r²SCAN optical spectrum in VASP, 4 runs (99 to 102 atoms): 701 to 1,272 s each on 16 vCPUs (AMD EPYC)."]}